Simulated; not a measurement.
{"molecule": "As(iPr)Cl2", "what": "The cross section and rate for the ionisation of dichloro(isopropyl)arsine by electrons, with its polarisability, in the gas", "formula": "C3H7AsCl2", "ligands": {"iPr": "isopropyl"}, "about": "Each species is calculated as one molecule in vacuum, in its lowest form found. Molecules are chosen to fill series, and some have never been made.", "series": ["The ions of M(iPr)Cl2, in the gas", "The ions of AsCl2X, in the gas", "The ions of As(iPr)X2, in the gas", "The ions of As(iPr)₃₋ₙClₙ, in the gas"], "method": {"structure": "The lowest form found of the neutral, a singlet, from starts that the learned potential OrbMol-v2 proposed. It was relaxed in ωB97X-D3(BJ), in PySCF.", "cross_section": "The binary-encounter-Bethe (BEB) model of Kim and Rudd (Phys. Rev. A 50, 3954), a formula with no fitted constant, on the binding and kinetic energies of Hartree–Fock orbitals from PySCF 2.15.1. Those are in def2-TZVP. The level with the largest share (95%) of the orbital that ωB97X-D3(BJ)'s ion lacks is moved to ωB97M-V's vertical ionisation energy, as is any that lies above that, and the others keep Hartree–Fock's energies, which are often too deep. The rates depend strongly on those levels, so they're rougher than the peak. It's the total over all the ions that a collision gives, but leaves out excitation followed by autoionisation. Orbitals of like energies are listed together. Atoms beyond Ne have that basis uncontracted, and SBKJC core potentials, after Huo and Kim (Chem. Phys. Lett. 319, 576). Ionisation from those cores is left out.", "on_G₀W₀'s_levels": "The same sum, on ωB97X-D3(BJ)'s orbitals in that basis, with their binding energies from PySCF's G₀W₀ (density-fitted, by analytic continuation), and with no level moved. Each estimates a band of the photoelectron spectrum, without spin–orbit coupling, though beyond about 20 eV a real band often breaks up into satellites. Levels that DFT puts deeper than 40 eV only keep DFT's energies, and are marked so. A level's make-up is Löwdin's, in the free atoms' orbitals.", "dipole_and_polarisability": "ωB97M-V without its VV10 term, in PySCF, with all electrons in x2c-TZVPPall and diffuse functions. The polarisability is the electronic part alone, from the dipole in small static fields."}, "checks_against_measurements": ["On 13 measured peak cross sections of main-group molecules (etchants, CO2 and halides of Si, Ga, Ge and Sn), BEB on Hartree–Fock's levels is off by a mean of 1.54 Å² (20.6%), and it misses the limits that were set beforehand (20% in values, 50% in their differences, and 85% of those with the right sign). Its mean signed error is -9.8%, and its largest is 3.71 Å². Its differences between related molecules are 38% off, and 10 of the 11 that are clearly not zero have the right sign. On those 13, BEB on G₀W₀'s levels is off by 22.7%, and misses the limits too. On 7 more (alcohols, oxides of nitrogen and C2H2), which are too few to judge, the two are off by 12.5% and 20.6%, or 16.1% and 19.5% with a rough value for SiMe4.", "The rates, and the cross sections away from the peak, aren't checked.", "On 240 measured photoelectron bands up to 20 eV, of 50 small closed-shell molecules with no metal (matched in order), G₀W₀ is off by a mean of 0.24 eV (1.6%) and at most 1.0 eV, which passes the limit of 3% that was set beforehand. On 58 measured first bands of closed shells, many with heavy atoms, G₀W₀ is off by a mean of 0.15 eV (1.3%) and at most 0.5 eV, which passes the limit of 3% that was set beforehand. Radicals' aren't checked.", "On 16 measured polarisabilities (of hydrides, halides, three metallocenes and OsO4), ωB97M-V is off by a mean of 0.31 Å³ (3.6%), which passes the limit of 6% that was set beforehand, as do its trends. It had no case like this one, so this counts as unchecked."], "vertical_ionisation_energy_eV": {"ωB97M-V": 9.49, "PBE0-D3(BJ)": 9.32, "r²SCAN-D4": 9.18, "B2GP-PLYP-D3(BJ)": 9.45, "CCSD(T)": 9.56}, "Hartree–Fock_orbitals_[binding_eV,kinetic_eV,electrons]": [[10.0, 23.1, 2, "moved to the ionisation energy"], [12.1, 25.1, 4], [12.5, 24.2, 2], [13.4, 24.9, 4], [13.7, 30.7, 2], [14.0, 26.8, 2], [14.7, 22.3, 2], [15.1, 26.1, 2], [15.9, 26.8, 2], [16.7, 23.2, 2], [17.4, 24.7, 2], [20.3, 23.3, 2], [23.1, 25.9, 2], [25.8, 35.0, 2], [29.2, 27.0, 2], [29.3, 18.1, 2], [30.7, 16.0, 2], [306.0, 435.9, 6]], "BEB_cross_section_Å²": {"10 eV": 0.0896, "12 eV": 0.459, "15 eV": 2.12, "20 eV": 6.19, "30 eV": 11.9, "50 eV": 16.6, "70 eV": 17.4, "100 eV": 16.8, "200 eV": 13.0, "500 eV": 7.49, "1000 eV": 4.5}, "its_peak": {"eV": 71, "Å²": 17.4}, "BEB_rate_coefficient_for_Maxwellian_electrons_m³_per_s": {"kT = 2 eV": {"value": 3.5e-16, "with_the_methods'_highest_and_lowest_ionisation_energies": [3.4e-16, 4e-16]}, "kT = 3 eV": {"value": 3.1e-15, "with_the_methods'_highest_and_lowest_ionisation_energies": [3e-15, 3.3e-15]}, "kT = 5 eV": {"value": 2.2e-14, "with_the_methods'_highest_and_lowest_ionisation_energies": [2.2e-14, 2.2e-14]}, "kT = 10 eV": {"value": 1.2e-13, "with_the_methods'_highest_and_lowest_ionisation_energies": [1.2e-13, 1.2e-13]}}, "on_G₀W₀'s_levels": {"G₀W₀_levels_[binding_eV,kinetic_eV,electrons,make-up]": [[9.7, 24.5, 2, "34% As 4p, 32% Cl 3p"], [11.4, 25.3, 4, "82% Cl 3p"], [11.7, 24.4, 2, "95% Cl 3p"], [12.5, 25.9, 4, "42% Cl 3p, 27% C 2p"], [12.8, 32.0, 2, "61% C 2p"], [13.2, 25.7, 2, "36% Cl 3p, 32% C 2p"], [13.9, 23.4, 2, "46% Cl 3p, 23% C 2p"], [14.2, 25.4, 2, "44% C 2p, 26% H 1s"], [14.8, 26.8, 2, "62% C 2p, 21% H 1s"], [15.5, 23.7, 2, "54% C 2p, 22% H 1s"], [16.1, 24.9, 2, "62% C 2p, 23% H 1s"], [18.5, 26.6, 2, "24% C 2p"], [20.5, 23.8, 2, "24% As 4s, 20% C 2p"], [22.8, 35.8, 2, "48% C 2s, 33% H 1s"], [24.8, 15.4, 2, "86% Cl 3s"], [25.1, 31.2, 2, "49% C 2s, 21% Cl 3s"], [26.2, 14.9, 2, "55% Cl 3s"], [280.0, 435.5, 6, "99% C 1s", "DFT's"]], "BEB_cross_section_Å²": {"10 eV": 0.051, "12 eV": 0.556, "15 eV": 2.87, "20 eV": 7.56, "30 eV": 14.0, "50 eV": 18.9, "70 eV": 19.6, "100 eV": 18.7, "200 eV": 14.3, "500 eV": 8.18, "1000 eV": 4.9}, "its_peak": {"eV": 68, "Å²": 19.6}, "BEB_rate_coefficient_for_Maxwellian_electrons_m³_per_s": {"kT = 2 eV": 4.3e-16, "kT = 3 eV": 3.8e-15, "kT = 5 eV": 2.6e-14, "kT = 10 eV": 1.4e-13}, "agreement": "Its first level, at 9.69 eV, is 2% above ωB97M-V's vertical ionisation energy. Its peak is 12% above that on Hartree–Fock's levels, and its rate at kT = 3 eV is 24% above theirs."}, "in_ωB97M-V": {"dipole_moment_D": 2.88, "mean_polarisability_Å³": 14.5}, "atoms_in_ωB97X-D3(BJ)_Å": "As 0.000 0.000 0.000; C -0.607 0.812 -2.781; C 0.274 -0.103 -1.939; C 0.145 -1.579 -2.328; H -0.331 0.721 -3.844; H -0.498 1.865 -2.487; H -1.667 0.535 -2.679; H 1.331 0.209 -2.031; H -0.895 -1.923 -2.213; H 0.432 -1.722 -3.382; H 0.790 -2.230 -1.715; Cl -2.162 -0.239 0.018; Cl 0.128 2.158 0.224", "run_times": ["ωB97X-D3(BJ) relaxations of a neutral species, with its vibrations, and its single points in four functionals and with spin–orbit coupling, and its ions at that structure, its Hartree–Fock orbitals and its dipole in small fields, in PySCF (13 atoms): 420 s on 8 vCPUs (Intel Xeon).", "ωB97X-D3(BJ) single points of a neutral and its cation, with the neutral's Hartree–Fock orbitals and G0W0 levels, in PySCF (13 atoms): 129 s on 4 vCPUs (Intel Xeon)."]}